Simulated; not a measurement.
{"formula": "PbVF7", "space_group": "P-1", "property": "band gap", "method": {"name": "HSE06, without phonons or spin–orbit coupling, but for the values that name the coupling", "program": "dft", "known_error": "We have no test on such crystals, and in our tests on other compounds of early transition metals HSE06 was usually wider than the measured gap, mostly an edge of absorption, by 0.4 to 1.0 eV."}, "notes": ["HSE06's band edges were sought on its k-mesh, at points where the ground state's bands lie at or near their edges, and where its own levels pointed to a narrower gap. So a place that symmetry doesn't fix is usually taken from those bands, and is only rough.", "The change that spin–orbit coupling makes to the gap is from HSE06 made self-consistent with it.", "In our tests on five halides of Tl or Pb, HSE06's gap with the coupling was 0.4 to 1.0 eV narrower than the measured one.", "Coordinates of k are in the reciprocal axes of the conventional cell."], "caution": "The crystal's structure or ground state is in some doubt; see the notes after the results.", "structure": {"cell": {"a": 4.618, "b": 7.221, "c": 7.334, "alpha": 105.88, "beta": 102.43, "gamma": 90.64}, "sites": [["Pb", "2i", 0.1633, 0.3564, 0.2866], ["V", "2i", 0.3518, 0.1822, 0.7831], ["F", "2i", 0.0661, 0.0576, 0.8388], ["F", "2i", 0.1235, 0.1858, 0.554], ["F", "2i", 0.2078, 0.4066, 0.8938], ["F", "2i", 0.2816, 0.571, 0.5909], ["F", "2i", 0.3606, 0.6864, 0.2689], ["F", "2i", 0.418, 0.7992, 0.9836], ["F", "2i", 0.5135, 0.039, 0.3216]], "relaxed_in": "r²SCAN+rVV10", "starting_structure": "a guess, made by putting other elements into another crystal's structure, and relaxing or resizing it with learned potentials"}, "values": {"band_gap_eV": 3.13, "gap_type": "indirect", "valence_top_at": "zone-boundary point k = (0, 0.5, −0.5)", "conduction_bottom_at": "zone-boundary point k = (0.5, 0, −0.5)", "least_direct_gap_eV": 3.18, "least_direct_gap_at": "near k = (0.02, 0.46, −0.29)", "band_gap_with_spin_orbit_eV": 3.16, "least_direct_gap_with_spin_orbit_eV": 3.2}, "ground_state": {"method": "r²SCAN+rVV10", "program": "dft", "energy_above_hull_meV_per_atom": 0, "band_gap_eV": 2.2, "band_gap_with_spin_orbit_eV": 2.23, "magnetic_order": "none"}, "notes_on_the_results": {"notes": ["The remaining notes are on the crystal's structure and ground state.", "Learned potentials relaxed some other structures of this formula and put them higher, and DFT didn't calculate them, so one may still be lower."]}, "run_times": {"this_property": ["HSE06 single point with band energies, 2 runs (18 atoms): 20 s (16 k-points, bands at 3 k-points) and 39 s (45 k-points, bands at 10 k-points) on 16 vCPUs (Intel Xeon).", "HSE06+SOC single point with band energies (18 atoms, 16 k-points, bands at 3 k-points): 2.9 min on 16 vCPUs (Intel Xeon).", "Together these used 61 vCPU-minutes."]}}